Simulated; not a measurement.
{"formula": "CuGeO3", "space_group": "C2/m", "property": "electric field gradients and quadrupole couplings", "method": {"name": "r²SCAN+U+rVV10 (U = 3 eV on Cu)", "program": "dft", "known_error": "In our tests on 74 crystals, none a known magnet or with a U, 83 quadrupole couplings lay typically 10% from the measured ones, but small ones can be far off, and in four salts with nearly degenerate d orbitals Fe's Mössbauer splittings were mostly 1.6 to 3 times too large."}, "notes": ["The gradients are for atoms at rest. Vzz is the tensor's principal value of largest size. A coupling is the size of eQVzz/h, for the isotope's tabulated quadrupole moment Q (Stone, IAEA, INDC(NDS)-0833, 2021). A site's number counts its element's sites in the structure's order.", "The gradients are those of the magnetic state, whose order, uneven filling of the orbitals or slight distortion can give a site a gradient or an asymmetry that the structure's symmetry forbids. Where it makes a site's atoms differ, the largest is given. An NQR line leaves out the hyperfine field of that order, which would split it.", "The remaining notes are on the crystal's structure and ground state.", "In our tests on ten oxides and oxychlorides of divalent Cu, the gap in r²SCAN with a U missed measured ones by 0.4 eV on average, and was from 1.0 too narrow to 0.4 too wide.", "r²SCAN+U+rVV10 can choose the wrong magnetic order, or give one to a crystal that really has none."], "caution": "Some of these results are doubtful; see the notes after them.", "values": {"sites": {"Cu": {"Vzz_1e21_V_per_m2": -15.2, "asymmetry": 0.12, "Vzz_axis": "at 85° to its shortest bond (to O)", "isotope": "63Cu", "quadrupole_coupling_size_MHz": 81.0, "highest_NQR_line_MHz": 40.6}, "Ge": {"Vzz_1e21_V_per_m2": 3.3, "asymmetry": 0.54, "isotope": "73Ge", "quadrupole_coupling_size_MHz": 15.6, "highest_NQR_line_MHz": 2.54}, "O1": {"Vzz_1e21_V_per_m2": -11.4, "asymmetry": 0.98, "isotope": "17O", "quadrupole_coupling_size_MHz": 7.05, "highest_NQR_line_MHz": 1.87}, "O2": {"Vzz_1e21_V_per_m2": 6.79, "asymmetry": 0.73, "isotope": "17O", "quadrupole_coupling_size_MHz": 4.2, "highest_NQR_line_MHz": 1.16}, "O3": {"Vzz_1e21_V_per_m2": -8.45, "asymmetry": 0.78, "isotope": "17O", "quadrupole_coupling_size_MHz": 5.23, "highest_NQR_line_MHz": 1.43}}}, "structure": {"cell": {"a": 11.325, "b": 2.972, "c": 6.784, "beta": 101.43}, "sites": [["Cu", "4i", 0.1221, 0, 0.421], ["Ge", "4i", 0.3873, 0, 0.1722], ["O", "4i", 0.1489, 0, 0.9642], ["O", "4i", 0.319, 0, 0.3856], ["O", "4i", 0.4556, 0, 0.7397]], "relaxed_in": "r²SCAN+U+rVV10 (U = 3 eV on Cu)", "starting_structure": "a calculated one from the Alexandria database"}, "ground_state": {"method": "r²SCAN+U+rVV10", "program": "dft", "energy_above_hull_meV_per_atom": 77, "magnetic_order": "antiferromagnetic"}, "notes_on_the_results": {"notes": ["By Löwdin's projections, Cu's d orbitals hold 9.26 electrons, and dxy + dx²−y² − (dxz + dyz)/2 − dz² is −0.66, with z along the axis of Vzz. These counts move charge from anions to cations, so they compare only between sites with like neighbours, and to about 0.03 electron. A positive imbalance makes Vzz more positive, but uneven p orbitals, which aren't counted, often outweigh it.", "Where the asymmetry is near 1, Vzz's sign and axis say little.", "The remaining notes are on the crystal's structure and ground state.", "Another structure of this formula, one from the Materials Project in space group Pmma, lies 33 meV per atom below the crystal.", "The electrons with a U may settle in several states, and this is the lowest that a search found in this cell."]}, "run_times": {"this_property": ["r²SCAN+U+rVV10 single point with electric field gradients (20 atoms, 200 k-points, spin-polarised): 99 s on 16 vCPUs (Intel Xeon).", "r²SCAN+U+rVV10 single point (20 atoms, 200 k-points, spin-polarised): 80 s on 16 vCPUs (AMD EPYC).", "Together these used 48 vCPU-minutes."]}}